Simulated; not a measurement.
{"formula": "MgBe2Te3", "space_group": "Cc", "property": "Seebeck coefficient against doping and temperature", "of": {"carriers": "electrons"}, "method": {"name": "Boltzmann equation at a constant relaxation time, on r²SCAN's bands with spin–orbit coupling and without rVV10", "program": "The DFT code and BoltzTraP2 26.3.1", "known_error": "In our only tests with gaps over 1 eV in r²SCAN, on three oxides and TiCoSb, whose gaps reach 2.2 eV, it fell short of all 14 measured coefficients, typically by a third."}, "notes": ["BoltzTraP2 interpolated the bands from 330 k-points that symmetry leaves distinct, and misses further points near the edges by about 1 meV.", "Each mass is that of one parabolic band with as many electrons and the same conductivity or Seebeck coefficient.", "The values without an axis are for grains of all orientations side by side. In so low a symmetry the axes are the conductivity's principal ones, which are found anew at each doping and temperature.", "While one sign of carrier conducts, the coefficient depends on how the relaxation time changes with energy, and not on its length. The second set of values has scattering in proportion to the density of states, which in doped crystals missed measurements by more, nearly always falling short, and sometimes had the wrong sign.", "Doping only moves the Fermi level in the static crystal's bands, which is crude at 10²¹ per cm³. Phonon drag and polarons are left out, and whether the crystal can be so doped or so heated isn't calculated.", "The remaining notes are on the crystal's structure and ground state.", "The gap in r²SCAN+rVV10 is typically 20 to 30% too narrow, by our tests.", "With spin–orbit coupling a gap in r²SCAN+rVV10 is usually too narrow, so it needn't be nearer the real one than the gap without."], "structure": {"cell": {"a": 7.219, "b": 12.614, "c": 7.152, "beta": 108.58}, "sites": [["Mg", "4a", 0, 0.0862, 0], ["Be", "4a", 0.0011, 0.4165, 0.9937], ["Be", "4a", 0.497, 0.2427, 0.9929], ["Te", "4a", 0.3554, 0.3986, 0.0976], ["Te", "4a", 0.3602, 0.233, 0.6262], ["Te", "4a", 0.4034, 0.08, 0.1295]], "relaxed_in": "r²SCAN+rVV10", "starting_structure": "a calculated one from the Alexandria database"}, "values": {"net_doping_per_cm3": [1e+18, 1e+19, 1e+20, 1e+21], "seebeck_coefficient_microvolt_per_K": {"300 K": [-375, -188, -79, -28], "600 K": [-492, -300, -155, -56], "900 K": [-578, -383, -212, -82]}, "seebeck_coefficient_with_scattering_by_density_of_states_microvolt_per_K": {"300 K": [-322, -142, -8, -3], "600 K": [-410, -216, -57, -15], "900 K": [-471, -275, -104, -26]}, "seebeck_coefficient_by_axis_microvolt_per_K": {"best conducting": {"300 K": [-375, -188, -72, -32], "600 K": [-485, -293, -144, -61], "900 K": [-569, -374, -205, -88]}, "second": {"300 K": [-374, -186, -74, -31], "600 K": [-485, -293, -145, -59], "900 K": [-566, -371, -199, -83]}, "third": {"300 K": [-380, -194, -102, -19], "600 K": [-520, -330, -186, -46], "900 K": [-613, -418, -240, -75]}}, "conductivity_over_relaxation_time_1e18_per_ohm_m_s": {"300 K": [0.074, 0.73, 6.6, 54], "600 K": [0.069, 0.69, 6.4, 51], "900 K": [0.064, 0.64, 6.1, 49]}, "conductivity_over_relaxation_time_by_axis_1e18_per_ohm_m_s": {"best conducting": {"300 K": [0.097, 0.96, 8.4, 61], "600 K": [0.089, 0.88, 7.8, 59], "900 K": [0.079, 0.78, 7.3, 57]}, "second": {"300 K": [0.084, 0.83, 7.2, 52], "600 K": [0.077, 0.76, 6.8, 50], "900 K": [0.068, 0.67, 6.2, 47]}, "third": {"300 K": [0.041, 0.4, 4.3, 47], "600 K": [0.043, 0.43, 4.7, 45], "900 K": [0.046, 0.47, 4.9, 43]}}, "fermi_level_above_the_conduction_band_bottom_eV": {"300 K": [-0.05, 0.02, 0.17, 0.46], "600 K": [-0.15, -0.03, 0.14, 0.45], "900 K": [-0.3, -0.11, 0.1, 0.43]}, "conductivity_mass_in_electron_masses": {"300 K": [0.38, 0.39, 0.43, 0.53], "600 K": [0.41, 0.41, 0.44, 0.55], "900 K": [0.44, 0.44, 0.46, 0.58]}, "seebeck_mass_in_electron_masses": {"300 K": [0.4, 0.4, 0.59, 0.93], "600 K": [0.5, 0.51, 0.69, 0.94], "900 K": [0.64, 0.66, 0.77, 0.96]}, "highest_power_factor_over_relaxation_time_1e10_W_per_m_K2_s": {"300 K": 7.0, "600 K": 22, "900 K": 39}, "doping_at_that_power_factor_per_cm3": {"300 K": 3e+20, "600 K": 4e+20, "900 K": 4e+20}, "seebeck_coefficient_at_that_power_factor_microvolt_per_K": {"300 K": -59, "600 K": -98, "900 K": -125}, "with_a_coefficient_of_at_least_100_microvolt_per_K": {"highest_power_factor_over_relaxation_time_1e10_W_per_m_K2_s": {"300 K": 2.9, "600 K": 22}, "doping_at_that_power_factor_per_cm3": {"300 K": 4e+19, "600 K": 4e+20}, "seebeck_coefficient_at_that_power_factor_microvolt_per_K": {"300 K": -101, "600 K": -102}}, "gap_of_these_bands_eV": 2.18}, "ground_state": {"method": "r²SCAN+rVV10", "program": "dft", "energy_above_hull_meV_per_atom": 45, "magnetic_order": "none"}, "notes_on_the_results": {"notes": ["The bands have a gap of 2.18 eV, against a gap of 2.44 eV without spin–orbit coupling.", "Within 0.3 eV of their bottom, the conduction bands have minima at the zone-boundary point k = (0, 1, 0) (one valley) and at the zone-boundary point k = (0.5, 0.5, −0.5) (2 valleys, 0.19 eV higher). Here k is in the reciprocal axes of the conventional cell. Valleys with a barrier of under 15 meV between them count as one.", "The highest power factor is sought among the dopings of 10¹⁷ to 10²¹ per cm³ that give the coefficient the carriers' own sign, and leave the Fermi level within 0.5 eV of the gap. At 300 and 600 K its coefficient is under 100 μV/K in size, so the carriers' own conduction of heat would leave a poor thermoelectric."]}, "run_times": {"this_property": ["r²SCAN single point, 2 runs (12 atoms): 15 s (36 k-points) and 30 s (135 k-points) on 4 vCPUs (AMD EPYC).", "r²SCAN single point with band energies (12 atoms, 36 k-points, bands at 79 k-points): 15 s on 16 vCPUs (AMD EPYC).", "r²SCAN single point with band energies, 2 runs (12 atoms, 36 k-points): 17 s (bands at 8 k-points) and 21 s (bands at 20 k-points) on 4 vCPUs (AMD EPYC).", "r²SCAN+SOC single point with band energies, 3 runs (12 atoms, 36 k-points): from 29 s (bands at 46 k-points) to 91 s (bands at 207 k-points) on 16 vCPUs (AMD EPYC), summing to 2.9 min.", "BoltzTraP2, band interpolation and Boltzmann transport (12 atoms, 16 bands, 330 irreducible k-points): 7 s on 4 vCPUs (AMD EPYC).", "BoltzTraP2, band interpolation and search for valleys (12 atoms, 16 bands, 330 irreducible k-points): 4 s on 4 vCPUs (AMD EPYC).", "Together these used 57 vCPU-minutes."]}}